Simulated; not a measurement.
{"formula": "Cs2V4O9", "space_group": "P4_2/m", "property": "effective masses", "method": {"name": "r²SCAN+U without spin–orbit coupling or phonons, as the bare bands' conductivity masses, averaged over each edge's carriers at 300 K", "program": "The DFT code and BoltzTraP2 26.3.1"}, "notes": ["A carrier's mass is the harmonic mean over directions.", "The distance to the next band is the least at one k-point, among the states within 0.1 eV of the edge.", "The moments are held in their order, which a real crystal may have lost at 300 K. Another order, even of nearly the same energy, can halve or double a heavy mass.", "Values are capped at 50 mₑ. A heavier mass is only rough, and the interpolation's noise can make it far too light.", "These masses can depend strongly on the U, and with the same U two codes differed by a quarter in one of our tests. Real carriers in such a crystal may hop as small polarons, which are left out.", "The remaining notes are on the crystal's structure and ground state.", "r²SCAN+U can choose the wrong magnetic order, or give one to a crystal that really has none.", "A U can give moments to a compound with one d electron that really has none, as it does the metal SrVO₃, and VO₂, whose ions really pair."], "caution": "Some of these results are doubtful; see the notes after them.", "values": {"electron_mass_mₑ": 27, "electron_masses_by_direction_mₑ": {"in the ab plane": 28, "along c": 25}, "electron_density_of_states_mass_mₑ": 16, "effective_density_of_conduction_states_at_300_K_per_cm3": 1.5e+21, "distance_to_the_next_conduction_band_of_its_spin_eV": 0.0, "hole_mass_mₑ": 18, "hole_masses_by_direction_mₑ": {"in the ab plane": 12, "along c": "over 50"}, "hole_density_of_states_mass_mₑ": 17, "effective_density_of_valence_states_at_300_K_per_cm3": 1.7e+21, "distance_to_the_next_valence_band_of_its_spin_eV": 0.0}, "structure": {"cell": {"a": 5.731, "c": 15.281}, "sites": [["Cs", "4j", 0.2516, 0.2707, 0], ["V", "8k", 0.1426, 0.2897, 0.2983], ["O", "2e", 0, 0, 0.25], ["O", "8k", 0.1849, 0.621, 0.2828], ["O", "8k", 0.2149, 0.2362, 0.3994]], "relaxed_in": "r²SCAN+U (U = 1 eV on V)", "starting_structure": "a calculated one from the Materials Project"}, "ground_state": {"method": "r²SCAN+U", "program": "dft", "energy_above_hull_meV_per_atom": 0, "magnetic_order": "antiferromagnetic", "kind_of_order_is_decided_in_this_method": false}, "notes_on_the_results": {"notes": ["Holes: 12.3 mₑ in the ab plane and 9200 along c, with a harmonic mean of 18.4. Their density-of-states mass, with all bands and valleys, is 16.8 mₑ. Two bands of one spin meet at the edge.", "The gap of these bands, 2.21 eV, is well under HSE06's, 3.80, but HSE06 can overstate the gaps of such compounds, so either may be the nearer.", "The magnetic cell is twice as large as the crystal's primitive cell. That folds the bands, so the next band can be the same one, brought from another wavevector.", "The remaining notes are on the crystal's structure and ground state.", "The magnetic order is undecided, since the lowest states are too close to rank with confidence."], "on_the_method": {"known_error": "We have no test on magnets or on bands as narrow as its electrons' and holes', whose masses depend strongly on the functional and the U, and whose real carriers often hop as small polarons."}}, "run_times": {"this_property": ["r²SCAN+U single point with band energies, 8 runs (60 atoms, 75 k-points, spin-polarised): from 34 s (bands at 1 k-point) to 6.7 min (bands at 160 k-points) on 16 vCPUs (AMD EPYC), summing to 29 min.", "BoltzTraP2, band interpolation and Boltzmann transport (60 atoms, 38 bands, 56 irreducible k-points): 8 s on 4 vCPUs (AMD EPYC).", "Together these used 7.8 vCPU-hours."]}}